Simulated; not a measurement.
{"formula": "RhBiP", "space_group": "P2_1/c", "property": "plasma frequency and Fermi velocity", "method": {"name": "r²SCAN", "program": "The DFT code and BoltzTraP2 26.3.1", "known_error": "In our tests on 28 metals, its plasma frequencies missed the measured ones by 13% in the median and were mostly too high, most of all in the magnets Fe and FeSn, at 1.7 and 2.6 times the measured."}, "notes": ["BoltzTraP2 interpolated the bands from 5200 irreducible k-points. The sums over the Fermi surface are at 300 K, without spin–orbit coupling. The plasma frequency is Drude's, unscreened. All electrons are taken to have one mean free path λ, which isn't calculated. Correlations that make electrons heavier are left out."], "caution": "Some of these results are doubtful; see the notes after them.", "structure": {"cell": {"a": 6.404, "b": 6.317, "c": 6.385, "beta": 113.6}, "sites": [["Rh", "4e", 0.1954, 0.0237, 0.2012], ["Bi", "4e", 0.3431, 0.6247, 0.145], ["P", "4e", 0.1441, 0.1407, 0.8348]], "relaxed_in": "r²SCAN", "starting_structure": "a calculated one from the Open Quantum Materials Database"}, "values": {"plasma_frequency_eV": 0.67, "rms_fermi_velocity_1e5_m_per_s": 2.8, "resistivity_times_mean_free_path_1e-16_ohm_m2": 330, "lowest_plasma_frequency_eV": 0.6, "highest_plasma_frequency_eV": 0.75, "resistivity_times_mean_free_path_along_best_axis_1e-16_ohm_m2": 278, "resistivity_times_mean_free_path_along_worst_axis_1e-16_ohm_m2": 414}, "ground_state": {"method": "r²SCAN", "program": "dft", "energy_above_hull_meV_per_atom": 60, "magnetic_order": "none"}, "notes_on_the_results": {"notes": ["The plasma frequency is 0.75 eV along b, 0.66 at 8° from [10−1] and 0.60 at 8° from [101], with a root mean square of 0.67. On their own k-mesh, these sums have 0.044 states per eV and atom at the Fermi level.", "The resistivity times λ is 278 × 10⁻¹⁶ Ω m² along b, 326 along [10−1] and 414 along [101], with a harmonic mean of 330.", "In this method it has few carriers, whose number rests on a slight overlap of the bands, so these figures are only rough.", "The remaining notes are on the crystal's structure and ground state.", "The ground state's bands, in r²SCAN, touch or overlap only slightly, and that functional can close a real gap."]}, "run_times": {"this_property": ["r²SCAN single point with band energies, 14 runs (12 atoms, 192 k-points): from 11 s (bands at 96 k-points) to 93 s (bands at 1,040 k-points) on 16 vCPUs, summing to 7.6 min.", "BoltzTraP2, band interpolation and Boltzmann transport, 4 runs (12 atoms): from 2 s (5 bands, 96 irreducible k-points) to 15 s (6 bands, 1,854 irreducible k-points) on 4 vCPUs (Intel Xeon), summing to 23 s.", "BoltzTraP2, band interpolation and Boltzmann transport (12 atoms, 5 bands, 5,200 irreducible k-points): 72 s on 32 vCPUs (Intel Xeon).", "Together these used 2.7 vCPU-hours."]}}